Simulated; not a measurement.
{"formula": "CaTe", "space_group": "Fm-3m", "property": "relaxed structure and ground state", "method": {"name": "AM05", "program": "VASP 6.6.1", "in_general": "The crystal is relaxed with density functional theory in VASP, a plane-wave PAW code, using AM05, a GGA functional, with spin. DFT starts from a learned potential's guess (PET-MAD or PET-OMat) where that lies near the starting structure, and from the starting structure too where the guess goes far. A few collinear magnetic orders are tried wherever a moment survives, and the relaxation keeps the starting symmetry unless such an order lowers it. All this is at 0 K, for perfectly ordered crystals, without zero-point energy, spin–orbit coupling, a Hubbard U or long-range dispersion forces. VASP gives the energies, forces and stresses, and our own optimiser moves the atoms and the cell, with the stress corrected for the finite cutoff.", "caveats": ["Spin–orbit coupling, which is left out, may narrow this gap. In our tests on 257 tellurides, pooled over methods from PBE and r²SCAN to hybrids and G₀W₀, it took 0.2 eV off the gap in the median, and up to 0.6."]}, "structure": {"cell": {"a": 6.325}, "sites": [["Ca", "4a", 0, 0, 0], ["Te", "4b", 0.5, 0.5, 0.5]], "relaxed_in": "AM05", "starting_structure": "a measured one from the Crystallography Open Database", "before_relaxation": {"space_group": "Fm-3m", "cell": {"a": 6.345}, "sites": [["Ca", "4a", 0, 0, 0], ["Te", "4b", 0.5, 0.5, 0.5]]}}, "values": {"volume_Å3_per_atom": 31.62, "density_g_per_cm3": 4.4, "formation_energy_eV_per_atom": -1.621, "band_gap_eV": 1.42, "least_direct_gap_eV": 2.54, "magnetic_order": "none"}, "measured": ["Measured at an unlisted temperature: a = 6.345 Å (Wyckoff, Crystal Structures, volume 1, 1963; COD 9008608). The relaxed volume is 0.9% smaller."], "notes_on_the_results": {"notes": ["Relaxed CaTe: space group Fm-3m, 2 atoms in the primitive cell, 31.62 Å³ per atom, 4.40 g/cm³", "Neighbours: Ca has 6 Te at 3.16 Å [CaTe₆ octahedron]. Te has 6 Ca at 3.16 Å.", "Formation energy: −1.621 eV per atom, from fcc Ca (space group Fm-3m) and trigonal Te (space group P3_121).", "Magnetism: no moments survive from a start with parallel spins.", "Band gap (AM05): 1.42 eV, indirect, from Γ to X. The least direct gap is 2.54 eV, at X. Spin–orbit coupling, which is left out, may narrow this gap. In our tests on 257 tellurides, pooled over methods from PBE and r²SCAN to hybrids and G₀W₀, it took 0.2 eV off the gap in the median, and up to 0.6."]}, "run_times": {"this_calculation": ["VASP, AM05 single point, 2 runs (2 atoms): 7 s (4×4×4 k-mesh, spin-polarised, light settings) and 11 s (7×7×7 k-mesh) on 16 vCPUs.", "The learned potential PET-OMat, finite-difference Hessian to precondition DFT's relaxation (2 atoms): 10 s on 4 vCPUs (Intel Xeon).", "VASP, AM05 relaxation (2 atoms, 4×4×4 k-mesh, 3 steps): 16 s on 16 vCPUs (AMD EPYC).", "VASP, AM05 single point with band energies (2 atoms, 5×5×5 k-mesh, bands at 91 k-points): 22 s on 16 vCPUs (AMD EPYC).", "Together these used 16 vCPU-minutes."]}}